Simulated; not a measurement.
{"material": "amorphous SiO₂/largely crystalline HfO₂ with an oxide layer of 50% Ac and 50% P", "family": "dipole layers between amorphous silica and largely crystalline hafnia", "design": {"dopant": "P", "codopant": "Ac", "share": 50}, "added_cations_1e14_per_cm2": {"Ac": 3.63, "P": 3.63}, "method": "Learned potentials made this structure. NEP89 quenched the two films, and PET-MAD relaxed them, and then, with every mass set to 25 u, melted the middle of the stack at 5000 K, held it at 3200 K for 4.5 ps, cooled it to 1400 K in 9 ps and then to 100 K, and relaxed it. r²SCAN at 500 eV (PAW, Γ point, dipole correction) then relaxed it for up to 12 steps, towards 0.12 eV/Å. Atoms tagged 0 stayed where the potentials put them, and those tagged 2 moved as one body. The undoped stacks' and crystalline oxides' values were calculated beforehand in the DFT code, with the same PAW files. A threshold shift is the vacuum step of a blank, which is the same stack with a layer of HfO₂, less this stack's. In trials with P alone, no chain of bonds joined the silica to the hafnia in 3 of 16 cells. The shift of such a cell is that of two separate faces with the oxide between them, and not of a bonded gate stack.", "check_against_measurements": "This method missed its check: for six elements, differences between mean shifts were 0.32 V off, where 0.25 was allowed and predicting no change gives 0.44. That supports a large change's direction, and not its size. The other quantities are unchecked. No measured shift was compared for Ac. No measured shift was compared for P.", "limits": "There is no silicon channel, gate metal or fixed charge, and the layer was put at the interface by hand. The potentials have no explicit long-range electrostatics. PET-MAD's energies favour large dipoles more than r²SCAN's do, so it probably exaggerates differences between layers. The slab's free faces can set its gap. The melt's height is fixed by an assumed volume for each oxide, which the added thickness mostly repeats.", "note": "This is one small glass. Its step scatters from glass to glass by 0.6 to 1.2 V, depending on the layer, so only the mean of many is a prediction. A state's shares are as the DFT code divides it among the atoms, and another division would give other shares.", "zero_of_the_shifts": "The blank only adds HfO₂ to HfO₂, which should shift nothing, yet its vacuum step lies 0.26 ± 0.05 V from that of the stack with no layer, for an unknown cause. So the zero of these shifts is unsure by about that much, and those from the blank were mostly more negative than the measured ones.", "threshold_shift_of_all_cells_V": {"mean": -0.328, "standard_error": 0.091, "cells": 127, "mean_from_the_stack_with_no_layer": -0.067}, "r2SCAN": {"vacuum_step_hafnia_less_silica_eV": -0.795, "slab_gap_eV": 4.062, "highest_filled_state_shares": {"O": 0.94, "Si": 0.0, "Hf": 0.03, "Ac": 0.03, "P": 0.0}, "lowest_empty_state_shares": {"O": 0.4, "Si": 0.0, "Hf": 0.6, "Ac": 0.0, "P": 0.0}, "threshold_shift_V": -0.376, "largest_force_left_eV_per_angstrom": 0.399, "dopants": {"Ac": {"effective_coordination_number": 4.68, "oxygen_bond_angstrom": 2.463, "share_of_its_oxygens_on_Si": 0.33, "share_of_its_oxygens_on_Hf": 0.33}, "P": {"effective_coordination_number": 3.95, "oxygen_bond_angstrom": 1.539, "share_of_its_oxygens_on_Si": 0.25, "share_of_its_oxygens_on_Hf": 0.31}}, "Si_O_Si_bridges": 43, "oxygens_on_one_Si": 10, "O_O_bonds": 0}, "structure_from_the_learned_potentials": {"cell_angstrom": [10.5, 10.5, 30.0], "elements": "O O O O O Si Si O O O O O O O Si O O Si O O O Si Si Si Si O O Si O O O Si O Si O O O O O O O Si O O O Si O Si O O Si Si O O Si O Si O O Si Si O O O Si O Si O O Si O Si Hf Hf Hf Hf Hf O O O O Hf O O Hf O Hf Hf Hf O O O O Hf O Hf O O O O O O O O O O O O O O O Hf Hf O Hf O Hf O O O Hf O Hf O O O O Hf O Hf O Hf Hf Hf O O O O O O O O O Hf O Ac O O P O O O O P Ac O O Ac O O P O P O O O O Ac", "tags": "111011110011111000011110100010110000011011011000010000010010110001100001212121212122212122111222111222212211211212212212111122111111212212212211111111111111111111111111", "positions_angstrom": [[3.341, 6.607, 12.766], [2.616, 7.849, 10.67], [2.025, 4.606, 10.044], [6.349, 4.383, 5.715], [6.903, 9.049, 9.244], [3.616, 5.028, 12.942], [1.336, 3.827, 11.296], [7.661, 9.228, 14.414], [3.03, 7.819, 6.067], [0.044, 4.913, 8.446], [10.147, 9.967, 14.653], [10.244, 4.163, 11.618], [0.825, 1.857, 15.97], [7.544, 8.109, 11.975], [2.948, 8.129, 12.285], [4.617, 9.996, 6.236], [5.6, 1.878, 5.721], [1.66, 4.864, 8.502], [2.139, 3.711, 7.47], [2.218, 4.229, 12.579], [9.701, 7.771, 13.38], [8.112, 7.936, 13.514], [2.502, 8.904, 9.438], [7.954, 4.515, 5.979], [7.785, 8.169, 10.354], [3.749, 8.804, 8.416], [10.024, 2.492, 7.401], [2.183, 3.877, 5.849], [5.728, 2.302, 12.69], [4.959, 3.397, 7.795], [1.571, 8.75, 12.959], [8.859, 3.239, 11.291], [3.728, 3.622, 5.419], [8.817, 10.15, 6.115], [9.662, 0.844, 5.384], [1.021, 2.878, 5.253], [1.15, 9.013, 8.414], [2.593, 10.267, 10.343], [7.14, 6.776, 9.667], [2.187, 6.271, 7.907], [8.911, 2.084, 12.354], [1.828, 1.112, 9.888], [5.723, 0.973, 8.194], [9.352, 8.659, 10.002], [0.333, 0.535, 9.48], [6.803, 7.678, 8.266], [1.872, 5.429, 5.44], [10.202, 9.527, 8.898], [5.679, 7.827, 7.097], [4.117, 9.139, 12.739], [5.149, 3.364, 6.167], [10.038, 2.383, 5.773], [9.385, 9.998, 7.617], [8.171, 4.303, 7.595], [5.798, 0.552, 6.612], [3.146, 1.778, 9.033], [9.48, 3.697, 8.343], [8.848, 3.365, 5.233], [8.646, 9.729, 16.988], [4.233, 8.568, 6.902], [0.422, 8.606, 14.096], [8.995, 3.013, 9.71], [7.244, 10.468, 6.232], [8.555, 5.945, 5.463], [9.135, 7.288, 6.182], [1.494, 2.231, 11.025], [4.734, 2.146, 8.82], [8.223, 7.359, 7.541], [0.26, 7.228, 6.36], [1.817, 6.752, 6.395], [8.934, 8.699, 5.381], [8.662, 10.159, 15.435], [1.031, 1.306, 24.331], [5.387, 4.804, 20.658], [3.625, 3.056, 23.246], [0.146, 8.323, 20.589], [8.874, 6.556, 23.222], [3.939, 3.192, 21.131], [2.509, 4.805, 22.95], [9.321, 1.398, 19.124], [7.754, 4.807, 22.938], [2.65, 3.28, 19.444], [4.996, 3.06, 24.719], [7.438, 10.05, 24.756], [6.29, 1.305, 24.342], [1.202, 10.16, 20.447], [3.626, 6.558, 23.243], [7.98, 3.063, 19.354], [8.872, 10.056, 23.222], [2.182, 3.054, 24.767], [1.422, 4.938, 19.093], [1.205, 6.607, 20.869], [2.831, 6.316, 17.356], [6.291, 4.806, 24.339], [10.24, 3.056, 24.698], [1.035, 4.804, 24.333], [9.188, 9.982, 20.959], [6.918, 4.688, 15.784], [5.266, 2.524, 17.284], [5.035, 1.312, 22.76], [5.036, 8.306, 22.759], [7.439, 6.556, 24.754], [2.181, 6.556, 24.759], [4.105, 8.256, 19.159], [7.755, 8.306, 22.935], [10.282, 1.31, 22.741], [5.764, 0.227, 16.28], [9.039, 3.114, 21.081], [10.283, 8.31, 22.743], [8.146, 6.585, 16.94], [3.956, 9.944, 21.095], [6.292, 8.304, 24.338], [7.906, 6.532, 19.313], [7.439, 3.057, 24.756], [1.034, 8.307, 24.33], [3.975, 6.461, 21.103], [3.624, 10.059, 23.242], [4.995, 10.059, 24.714], [6.482, 6.578, 20.801], [2.18, 10.057, 24.763], [2.842, 9.916, 19.13], [9.251, 4.774, 19.031], [4.998, 1.233, 20.65], [6.898, 8.316, 19.028], [10.241, 6.557, 24.697], [4.995, 6.558, 24.719], [1.056, 2.999, 20.677], [5.494, 8.434, 20.612], [1.555, 8.226, 18.938], [2.808, 6.593, 19.398], [6.361, 2.816, 20.512], [0.028, 4.877, 20.628], [8.872, 3.057, 23.223], [10.492, 1.252, 20.698], [2.507, 1.308, 22.948], [10.283, 4.804, 22.745], [6.501, 10.28, 20.556], [2.51, 8.31, 22.949], [5.033, 4.811, 22.76], [2.238, 0.299, 17.37], [10.239, 10.062, 24.696], [7.754, 1.306, 22.944], [9.426, 8.106, 19.011], [8.141, 9.936, 19.003], [7.106, 1.241, 18.235], [4.996, 0.369, 14.029], [4.051, 4.612, 14.389], [2.589, 2.833, 17.394], [5.713, 1.099, 17.512], [9.376, 5.094, 15.38], [8.22, 1.182, 15.196], [4.051, 4.78, 19.135], [7.275, 3.908, 11.45], [5.817, 3.331, 11.601], [9.724, 2.702, 14.484], [6.757, 4.8, 19.005], [7.588, 6.628, 14.388], [0.427, 6.657, 17.133], [4.84, 4.52, 11.845], [3.06, 1.37, 19.746], [7.996, 5.733, 15.665], [1.0, 7.824, 15.339], [2.227, 1.584, 16.494], [4.867, 0.361, 18.582], [5.404, 2.661, 10.25], [3.218, 1.431, 15.334], [9.132, 6.514, 21.033], [4.572, 4.766, 16.618]]}, "structure_after_r2SCAN": {"cell_angstrom": [10.5, 10.5, 30.0], "elements": "O O O O O Si Si O O O O O O O Si O O Si O O O Si Si Si Si O O Si O O O Si O Si O O O O O O O Si O O O Si O Si O O Si Si O O Si O Si O O Si Si O O O Si O Si O O Si O Si Hf Hf Hf Hf Hf O O O O Hf O O Hf O Hf Hf Hf O O O O Hf O Hf O O O O O O O O O O O O O O O Hf Hf O Hf O Hf O O O Hf O Hf O O O O Hf O Hf O Hf Hf Hf O O O O O O O O O Hf O Ac O O P O O O O P Ac O O Ac O O P O P O O O O Ac", "tags": "111011110011111000011110100010110000011011011000010000010010110001100001212121212122212122111222111222212211211212212212111122111111212212212211111111111111111111111111", "positions_angstrom": [[3.512, 6.461, 12.638], [2.708, 7.714, 10.546], [2.002, 4.544, 10.034], [6.349, 4.383, 5.715], [6.959, 8.987, 9.295], [3.702, 4.892, 12.872], [1.344, 3.763, 11.303], [8.111, 8.742, 14.212], [3.03, 7.819, 6.067], [0.044, 4.913, 8.446], [10.517, 9.7, 14.382], [10.249, 4.006, 11.656], [1.474, 1.314, 15.654], [7.792, 7.739, 11.882], [3.285, 7.983, 12.097], [4.617, 9.996, 6.236], [5.6, 1.878, 5.721], [1.66, 4.864, 8.502], [2.139, 3.711, 7.47], [2.251, 4.159, 12.561], [10.186, 7.555, 12.977], [8.613, 7.51, 13.282], [2.497, 8.85, 9.423], [7.954, 4.515, 5.979], [7.874, 7.998, 10.296], [3.749, 8.804, 8.416], [10.024, 2.492, 7.401], [2.183, 3.877, 5.849], [5.778, 2.17, 12.653], [4.959, 3.397, 7.795], [2.043, 8.728, 12.868], [8.864, 3.101, 11.276], [3.728, 3.622, 5.419], [8.817, 10.15, 6.115], [9.662, 0.844, 5.384], [1.021, 2.878, 5.253], [1.15, 9.013, 8.414], [2.574, 10.193, 10.344], [7.12, 6.682, 9.578], [2.187, 6.271, 7.907], [8.906, 1.82, 12.173], [1.845, 1.057, 9.905], [5.723, 0.973, 8.194], [9.404, 8.566, 9.944], [0.33, 0.518, 9.494], [6.803, 7.678, 8.266], [1.872, 5.429, 5.44], [10.202, 9.527, 8.898], [5.679, 7.827, 7.097], [4.61, 8.862, 12.303], [5.149, 3.364, 6.167], [10.038, 2.383, 5.773], [9.385, 9.998, 7.617], [8.171, 4.303, 7.595], [5.798, 0.552, 6.612], [3.149, 1.739, 9.037], [9.48, 3.697, 8.343], [8.848, 3.365, 5.233], [9.205, 9.083, 16.692], [4.233, 8.568, 6.902], [0.834, 8.362, 13.858], [9.013, 2.99, 9.685], [7.244, 10.468, 6.232], [8.555, 5.945, 5.463], [9.135, 7.288, 6.182], [1.534, 2.16, 11.059], [4.733, 2.133, 8.82], [8.223, 7.359, 7.541], [0.26, 7.228, 6.36], [1.817, 6.752, 6.395], [8.934, 8.699, 5.381], [9.061, 9.692, 15.228], [1.728, 0.502, 23.908], [6.074, 4.009, 20.232], [4.323, 2.252, 22.823], [0.801, 7.521, 20.157], [9.571, 5.752, 22.8], [4.621, 2.403, 20.717], [3.206, 4.001, 22.527], [9.978, 0.609, 18.726], [8.452, 4.003, 22.515], [3.309, 2.514, 19.056], [5.694, 2.256, 24.296], [8.136, 9.246, 24.333], [6.988, 0.5, 23.919], [1.85, 9.361, 20.049], [4.324, 5.754, 22.82], [8.644, 2.263, 18.948], [9.569, 9.252, 22.799], [2.88, 2.25, 24.344], [2.092, 4.162, 18.701], [1.871, 5.821, 20.482], [3.506, 5.588, 16.998], [6.988, 4.002, 23.916], [10.938, 2.252, 24.275], [1.732, 3.999, 23.91], [9.853, 9.194, 20.566], [7.624, 4.0, 15.174], [5.982, 1.71, 16.698], [5.733, 0.508, 22.338], [5.734, 7.502, 22.336], [8.137, 5.752, 24.331], [2.879, 5.752, 24.336], [4.751, 7.503, 18.743], [8.452, 7.501, 22.512], [10.98, 0.505, 22.318], [6.398, -0.686, 15.983], [9.703, 2.325, 20.668], [10.981, 7.506, 22.32], [8.729, 5.816, 16.584], [4.621, 9.154, 20.683], [6.99, 7.499, 23.915], [8.568, 5.741, 18.868], [8.136, 2.253, 24.333], [1.732, 7.503, 23.907], [4.671, 5.701, 20.692], [4.321, 9.255, 22.819], [5.692, 9.255, 24.291], [7.162, 5.767, 20.375], [2.878, 9.252, 24.34], [3.465, 9.16, 18.712], [9.911, 3.964, 18.596], [5.64, 0.451, 20.234], [7.532, 7.514, 18.631], [10.939, 5.753, 24.274], [5.692, 5.754, 24.296], [1.705, 2.222, 20.266], [6.131, 7.614, 20.19], [2.2, 7.446, 18.541], [3.464, 5.831, 19.0], [7.027, 2.035, 20.119], [0.686, 4.094, 20.194], [9.57, 2.253, 22.8], [11.184, 0.462, 20.273], [3.205, 0.504, 22.525], [10.981, 4.0, 22.322], [7.138, 9.482, 20.139], [3.208, 7.506, 22.526], [5.731, 4.007, 22.337], [2.772, -0.409, 17.013], [10.936, 9.258, 24.273], [8.452, 0.501, 22.521], [10.065, 7.306, 18.594], [8.748, 9.162, 18.674], [7.706, 0.477, 17.908], [5.74, -0.1, 13.722], [4.159, 4.422, 14.289], [3.332, 2.069, 17.052], [6.357, 0.31, 17.112], [10.075, 4.53, 14.93], [8.557, 0.705, 15.048], [4.72, 4.007, 18.738], [7.315, 3.801, 11.44], [5.869, 3.205, 11.584], [10.236, 2.036, 14.177], [7.409, 3.994, 18.566], [8.26, 6.113, 14.067], [1.129, 5.9, 16.652], [4.886, 4.389, 11.757], [3.642, 0.589, 19.416], [8.665, 5.087, 15.233], [1.311, 7.478, 15.073], [2.849, 0.876, 16.134], [5.44, -0.324, 18.195], [5.468, 2.563, 10.218], [3.827, 0.664, 14.99], [9.802, 5.714, 20.608], [5.279, 4.028, 16.248]]}, "run_times": ["melt and quench of 2 cells with the learned potential PET-MAD, 64 runs (168 atoms): 2,144 to 7,727 s each on 4 vCPUs (AMD EPYC, Intel Xeon).", "r²SCAN relaxation, 127 runs (168 atoms): 392 to 2,006 s each on 16 vCPUs (AMD EPYC, Intel Xeon).", "HSE06 single point, 4 runs (168 atoms): 931 to 1,715 s each on 16 vCPUs (AMD EPYC, Intel Xeon)."]}